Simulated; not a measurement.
{"formula": "Sr3Al3Ge2SbO14", "space_group": "P321", "property": "shifts of the vibrations at Γ with pressure", "method": {"name": "harmonic modes at Γ, from force constants by perturbation theory in r²SCAN, in cells with 2% less and more volume, with the shape and atoms relaxed", "program": "The DFT code, with our own scripts for the modes and their slopes", "known_error": "In our tests on 14 insulators without moments, half of 62 measured slopes, all under 10 cm⁻¹ per GPa, were met within 0.4, and nine in ten within 1.1."}, "notes": ["A Grüneisen parameter is −d ln ν/d ln V, and a slope is that times the frequency over the bulk modulus, both at zero pressure and 0 K.", "In our tests, two codes' Grüneisen parameters differed by up to 0.15 for lines above 170 cm⁻¹, and mostly by up to 0.4 for those from 90 to 150, and none under 90 was compared. For a line near 90 cm⁻¹ that pressure softens fast, they were −5.9 and −4.4.", "Polar modes are taken at their transverse frequencies.", "The values leave out spin–orbit coupling.", "The remaining notes are on the crystal's structure and ground state.", "The gap in r²SCAN is typically 20 to 30% too narrow, by our tests."], "structure": {"cell": {"a": 8.311, "c": 5.051}, "sites": [["Sr", "3e", 0.4259, 0, 0], ["Al", "3f", 0.7512, 0, 0.5], ["Ge", "2d", "1/3", "2/3", 0.4771], ["Sb", "1a", 0, 0, 0], ["O", "2d", "1/3", "2/3", 0.8167], ["O", "6g", 0.0968, 0.2195, 0.7633], ["O", "6g", 0.1586, 0.6998, 0.334]], "relaxed_in": "r²SCAN", "starting_structure": "a calculated one from the Materials Cloud three-dimensional crystals database, as copied in the data set Massive Atomic Diversity"}, "values": {"highest_mode_slope_cm-1_per_GPa": 4.8, "highest_mode_gruneisen_parameter": 0.59, "least_gruneisen_parameter_of_modes_from_50_cm-1": -0.6, "modes": [{"frequency_cm-1": 62, "symmetry": "A2", "allowed_in": "infrared", "gruneisen_parameter": 2.6, "slope_cm-1_per_GPa": 1.5, "kinetic_energy_and_motion": "O 70%, Sr 23%"}, {"frequency_cm-1": 109, "symmetry": "E", "allowed_in": "Raman and infrared", "gruneisen_parameter": 1.5, "slope_cm-1_per_GPa": 1.5, "kinetic_energy_and_motion": "Sr 74%"}, {"frequency_cm-1": 111, "symmetry": "A2", "allowed_in": "infrared", "gruneisen_parameter": -0.4, "slope_cm-1_per_GPa": -0.4, "kinetic_energy_and_motion": "O 44%, Sb 29%, Sr 15%"}, {"frequency_cm-1": 123, "symmetry": "E", "allowed_in": "Raman and infrared", "gruneisen_parameter": 1.6, "slope_cm-1_per_GPa": 1.8, "kinetic_energy_and_motion": "Sr 92%"}, {"frequency_cm-1": 130, "symmetry": "A1", "allowed_in": "Raman", "gruneisen_parameter": 1.6, "slope_cm-1_per_GPa": 1.9, "kinetic_energy_and_motion": "Sr 90%"}, {"frequency_cm-1": 132, "symmetry": "E", "allowed_in": "Raman and infrared", "gruneisen_parameter": -0.6, "slope_cm-1_per_GPa": -0.8, "kinetic_energy_and_motion": "O 34%, Ge 22%, Al 18%"}, {"frequency_cm-1": 135, "symmetry": "E", "allowed_in": "Raman and infrared", "gruneisen_parameter": 1.3, "slope_cm-1_per_GPa": 1.6, "kinetic_energy_and_motion": "Ge 34%, Sr 31%, O 28%"}, {"frequency_cm-1": 158, "symmetry": "A2", "allowed_in": "infrared", "gruneisen_parameter": 1.7, "slope_cm-1_per_GPa": 2.5, "kinetic_energy_and_motion": "Sr 88%"}, {"frequency_cm-1": 169, "symmetry": "E", "allowed_in": "Raman and infrared", "gruneisen_parameter": 0.2, "slope_cm-1_per_GPa": 0.3, "kinetic_energy_and_motion": "O 46%, Sb 23%, Sr 20%"}, {"frequency_cm-1": 170, "symmetry": "A1", "allowed_in": "Raman", "gruneisen_parameter": 1.09, "slope_cm-1_per_GPa": 1.7, "kinetic_energy_and_motion": "Ge 63%, O 30%"}, {"frequency_cm-1": 191, "symmetry": "E", "allowed_in": "Raman and infrared", "gruneisen_parameter": 1.57, "slope_cm-1_per_GPa": 2.8, "kinetic_energy_and_motion": "O 51%, Sr 21%, Ge 18%"}, {"frequency_cm-1": 198, "symmetry": "A2", "allowed_in": "infrared", "gruneisen_parameter": 1.33, "slope_cm-1_per_GPa": 2.4, "kinetic_energy_and_motion": "O 50%, Sr 30%"}, {"frequency_cm-1": 213, "symmetry": "E", "allowed_in": "Raman and infrared", "gruneisen_parameter": 1.54, "slope_cm-1_per_GPa": 3.0, "kinetic_energy_and_motion": "O 75%"}, {"frequency_cm-1": 231, "symmetry": "A1", "allowed_in": "Raman", "gruneisen_parameter": 1.9, "slope_cm-1_per_GPa": 4.0, "kinetic_energy_and_motion": "O 86%"}, {"frequency_cm-1": 235, "symmetry": "A2", "allowed_in": "infrared", "gruneisen_parameter": 0.24, "slope_cm-1_per_GPa": 0.5, "kinetic_energy_and_motion": "O 48%, Ge 26%"}, {"frequency_cm-1": 271, "symmetry": "A1", "allowed_in": "Raman", "gruneisen_parameter": -0.42, "slope_cm-1_per_GPa": -1.1, "kinetic_energy_and_motion": "O 86%"}, {"frequency_cm-1": 277, "symmetry": "E", "allowed_in": "Raman and infrared", "gruneisen_parameter": 1.03, "slope_cm-1_per_GPa": 2.6, "kinetic_energy_and_motion": "O 91%"}, {"frequency_cm-1": 302, "symmetry": "E", "allowed_in": "Raman and infrared", "gruneisen_parameter": 0.25, "slope_cm-1_per_GPa": 0.7, "kinetic_energy_and_motion": "O 72%"}, {"frequency_cm-1": 314, "symmetry": "E", "allowed_in": "Raman and infrared", "gruneisen_parameter": 0.64, "slope_cm-1_per_GPa": 1.8, "kinetic_energy_and_motion": "O 76%, Al 16%"}, {"frequency_cm-1": 329, "symmetry": "A2", "allowed_in": "infrared", "gruneisen_parameter": 0.52, "slope_cm-1_per_GPa": 1.6, "kinetic_energy_and_motion": "Al 50%, O 45%"}, {"frequency_cm-1": 345, "symmetry": "E", "allowed_in": "Raman and infrared", "gruneisen_parameter": 0.74, "slope_cm-1_per_GPa": 2.3, "kinetic_energy_and_motion": "O 62%, Al 31%"}, {"frequency_cm-1": 349, "symmetry": "E", "allowed_in": "Raman and infrared", "gruneisen_parameter": 0.58, "slope_cm-1_per_GPa": 1.9, "kinetic_energy_and_motion": "O 74%"}, {"frequency_cm-1": 358, "symmetry": "E", "allowed_in": "Raman and infrared", "gruneisen_parameter": 0.41, "slope_cm-1_per_GPa": 1.4, "kinetic_energy_and_motion": "O 55%, Al 20%, Ge 19%"}, {"frequency_cm-1": 368, "symmetry": "A2", "allowed_in": "infrared", "gruneisen_parameter": 0.74, "slope_cm-1_per_GPa": 2.5, "kinetic_energy_and_motion": "O 43%, Sb 31%, Al 20%"}, {"frequency_cm-1": 392, "symmetry": "E", "allowed_in": "Raman and infrared", "gruneisen_parameter": 0.46, "slope_cm-1_per_GPa": 1.7, "kinetic_energy_and_motion": "O 88%"}, {"frequency_cm-1": 425, "symmetry": "A1", "allowed_in": "Raman", "gruneisen_parameter": 0.44, "slope_cm-1_per_GPa": 1.7, "kinetic_energy_and_motion": "O 63%, Al 30%"}, {"frequency_cm-1": 477, "symmetry": "E", "allowed_in": "Raman and infrared", "gruneisen_parameter": 1.14, "slope_cm-1_per_GPa": 5.0, "kinetic_energy_and_motion": "O 89%"}, {"frequency_cm-1": 531, "symmetry": "E", "allowed_in": "Raman and infrared", "gruneisen_parameter": 0.92, "slope_cm-1_per_GPa": 4.5, "kinetic_energy_and_motion": "O 70%, Al 21%"}, {"frequency_cm-1": 550, "symmetry": "A1", "allowed_in": "Raman", "gruneisen_parameter": 0.86, "slope_cm-1_per_GPa": 4.4, "kinetic_energy_and_motion": "O 71%, Al 20%"}, {"frequency_cm-1": 555, "symmetry": "A1", "allowed_in": "Raman", "gruneisen_parameter": 1.27, "slope_cm-1_per_GPa": 6.5, "kinetic_energy_and_motion": "O 94%"}, {"frequency_cm-1": 559, "symmetry": "A2", "allowed_in": "infrared", "gruneisen_parameter": 0.87, "slope_cm-1_per_GPa": 4.5, "kinetic_energy_and_motion": "O 69%, Al 24%"}, {"frequency_cm-1": 567, "symmetry": "E", "allowed_in": "Raman and infrared", "gruneisen_parameter": 0.94, "slope_cm-1_per_GPa": 4.9, "kinetic_energy_and_motion": "O 60%, Al 32%"}, {"frequency_cm-1": 598, "symmetry": "A2", "allowed_in": "infrared", "gruneisen_parameter": 0.92, "slope_cm-1_per_GPa": 5.1, "kinetic_energy_and_motion": "O 67%, Al 22%"}, {"frequency_cm-1": 610, "symmetry": "E", "allowed_in": "Raman and infrared", "gruneisen_parameter": 0.79, "slope_cm-1_per_GPa": 4.4, "kinetic_energy_and_motion": "O 63%, Al 23%"}, {"frequency_cm-1": 708, "symmetry": "E", "allowed_in": "Raman and infrared", "gruneisen_parameter": 0.83, "slope_cm-1_per_GPa": 5.4, "kinetic_energy_and_motion": "O 79%, Al 20%; stretches Al–O"}, {"frequency_cm-1": 754, "symmetry": "A2", "allowed_in": "infrared", "gruneisen_parameter": 1.03, "slope_cm-1_per_GPa": 7.2, "kinetic_energy_and_motion": "O 62%, Al 38%; stretches Al–O"}, {"frequency_cm-1": 776, "symmetry": "E", "allowed_in": "Raman and infrared", "gruneisen_parameter": 0.84, "slope_cm-1_per_GPa": 6.0, "kinetic_energy_and_motion": "O 78%, Al 17%; stretches Al–O and Ge–O"}, {"frequency_cm-1": 781, "symmetry": "A1", "allowed_in": "Raman", "gruneisen_parameter": 0.61, "slope_cm-1_per_GPa": 4.4, "kinetic_energy_and_motion": "O 93%"}, {"frequency_cm-1": 791, "symmetry": "A2", "allowed_in": "infrared", "gruneisen_parameter": 0.46, "slope_cm-1_per_GPa": 3.3, "kinetic_energy_and_motion": "O 84%, Ge 16%; stretches Ge–O"}, {"frequency_cm-1": 795, "symmetry": "E", "allowed_in": "Raman and infrared", "gruneisen_parameter": 0.99, "slope_cm-1_per_GPa": 7.2, "kinetic_energy_and_motion": "O 76%, Al 21%; stretches Al–O"}, {"frequency_cm-1": 798, "symmetry": "A1", "allowed_in": "Raman", "gruneisen_parameter": 0.5, "slope_cm-1_per_GPa": 3.7, "kinetic_energy_and_motion": "O 85%; stretches Ge–O"}, {"frequency_cm-1": 827, "symmetry": "E", "allowed_in": "Raman and infrared", "gruneisen_parameter": 0.55, "slope_cm-1_per_GPa": 4.2, "kinetic_energy_and_motion": "O 89%; stretches Ge–O and Al–O"}, {"frequency_cm-1": 875, "symmetry": "A2", "allowed_in": "infrared", "gruneisen_parameter": 0.62, "slope_cm-1_per_GPa": 5.0, "kinetic_energy_and_motion": "O 88%; stretches Al–O and Ge–O"}, {"frequency_cm-1": 879, "symmetry": "A1", "allowed_in": "Raman", "gruneisen_parameter": 0.59, "slope_cm-1_per_GPa": 4.8, "kinetic_energy_and_motion": "O 88%; stretches Al–O and Ge–O"}], "bulk_modulus_GPa": 108, "percent_change_of_axes_for_1_percent_of_volume": {"a": 0.39, "c": 0.23}}, "ground_state": {"method": "r²SCAN", "program": "dft", "energy_above_hull_meV_per_atom": 0, "magnetic_order": "none"}, "notes_on_the_results": {"notes": ["A separate calculation of its harmonic spectrum, by frozen waves, found no imaginary mode at its own wavevectors."]}, "run_times": {"this_property": ["r²SCAN relaxation in a fixed cell, 5 runs (23 atoms, 180 k-points): from 15 s (2 steps) to 27 s (5 steps) on 16 vCPUs (AMD EPYC), summing to 1.7 min.", "r²SCAN DFPT Γ-point phonons with their ground state, 3 runs (23 atoms, 36 k-points): 46 to 55 s each on 16 vCPUs (AMD EPYC), summing to 2.6 min.", "Together these used 69 vCPU-minutes."]}}